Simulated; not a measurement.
{"film": "amorphous La₂Hf₂O₇", "guest": "Ba", "charge": "+2", "method": "Plane-wave PAW DFT in our DFT code, at Γ, in fixed periodic cells with one added atom of the guest. Many starts were proposed by a learned potential, and r²SCAN found every structure here, with a cutoff of 330 eV, coarse grids and a held total spin. Energies are single points at those structures, with a free spin and the program's search for lower electronic states, in r²SCAN, r²SCAN+rVV10 and PBEsol at 570 eV, and in HSE06 and DD-PBE0 at 510 eV. (The cutoffs are smooth, and the program's warnings quote their upper ends, 10% higher.) Another method may prefer another site, spin or path than r²SCAN's. DD-PBE0 is PBE0 with 1/ε∞ of exact exchange, here 0.24. A full shell with a wide gap was tested for a magnetic state only in r²SCAN. There is no spin–orbit coupling, and no thermal or zero-point term. A cell's highest filled and lowest empty Kohn–Sham levels are given where they lie at the guest, shifted for its images, which can put them outside the gap.", "cells": "The film is modelled by 6 periodic cells, with no surface, which were chosen from 8 for a low energy and a wide gap. First the learned potential PET-MAD-S 1.6 quenched them from the melt at a median rate of about 80 K/ps, with springs to keep hot anions from pairing. r²SCAN, in an earlier build of our DFT code, then aged each by keeping whichever of over 100 local disturbances lowered it, and r²SCAN+rVV10 relaxed it to zero stress. This record uses 2 of them.", "check_against_measurements": "This film and charge haven't been checked. In the method's main check, which it missed, singly charged ions' barriers in SiO₂ and As₂Se₃ were about a quarter too low. Six looser comparisons were from 56% too low to 31% too high, and four disputed or doubtful measurements were missed by factors of 2 to 9.", "known_errors": "Cells' barriers scatter by a median 21% of their mean. A missed chain leaves a barrier too high, and a missed site too low. Searched twice as hard from another seed, 11 barriers under 2.8 eV moved by a mean of 7% (37% at worst). Higher ones are usually too high: 11 moved by a mean of 12% (39% at worst), mostly downwards. The RPA, at r²SCAN's structures, differed from 113 full shells' barriers by a mean of 4%, and VASP's r²SCAN from 14 barriers by 1%. In cells four times as large, 9 barriers at charge +1 moved by a mean of 1.4%, and 3 other saddles weren't found again. Real films have rarer and deeper traps, and other defects, than a few small cells do.", "film_alone": {"atoms_in_a_cell": {"Hf": 20, "La": 20, "O": 70}, "density_g_per_cm3": 7.73, "r²SCAN_permittivity_at_Γ_as_a_median_of_three_cells": {"static": 21.91, "optical": 4.13}, "gap_at_Γ_eV": {"r²SCAN": 4.1, "r²SCAN+rVV10": 4.03, "PBEsol": 3.6, "HSE06": 5.19, "DD-PBE0": 5.84}}, "definitions": "A cell's barrier is the highest top on the lowest chain of hops found that takes the guest from its lowest site to a site at least 10 Å away, and counts from the lowest site. The search, in r²SCAN, pulled the guest from the low sites in many directions, ran elastic bands between some of them, converged the saddles that mattered, and relaxed to both sides of each. The other methods were run only at the first site and r²SCAN's one or two highest tops, so they can miss their own highest. It's that atom's own barrier, with no field and no other defect. The charge is the whole cell's, and the barrier has no correction for its images. The film's strain energy is that of its atoms as they stand, with the guest taken away, over the untouched film. Its lasting change compares the last site with the first, each emptied and relaxed. Two of the film's atoms count as bonded up to 0.33 Å over their covalent radii's sum, unless both are Si, Ge, B or P and they share two or more N, O or C neighbours. A bond is listed as broken or made only if their distance also changes by over 0.5 Å, and a metal's contacts with metals, Si or Ge aren't listed.", "this_charge's_mean_energy_over_the_stablest_at_mid-gap_eV": {"r²SCAN": 0.0, "HSE06": 0.0}, "mean_barrier_eV": {"r²SCAN": 3.61, "r²SCAN+rVV10": 3.6, "PBEsol": 3.38, "HSE06": 3.63, "DD-PBE0": 3.64}, "methods_spread_percent_of_r²SCAN's": 7, "methods_agree_on_the_cells'_order": true, "rates": {"about": "log₁₀ of the rate a second of such a move, from each method's mean barrier, with an assumed prefactor of 10¹³ a second, no field, and the film and the charge unchanged. An error of 0.2 eV is 1.5 powers of ten at 400 °C.", "100 °C": {"r²SCAN": -35.8, "r²SCAN+rVV10": -35.6, "PBEsol": -32.7, "HSE06": -36.0, "DD-PBE0": -36.2, "r²SCAN's_slowest_and_fastest_cells": [-48.1, -23.3]}, "400 °C": {"r²SCAN": -14.0, "r²SCAN+rVV10": -14.0, "PBEsol": -12.3, "HSE06": -14.2, "DD-PBE0": -14.3, "r²SCAN's_slowest_and_fastest_cells": [-20.9, -7.1]}}, "by_cell": {"cell 1": {"search": "4 paths that a learned potential proposed, 204 pulls and 18 bands met 76 sites and 21 converged saddles, in 9,918 force calls, of which the last 3,651 gained little or nothing.", "barrier_eV": {"r²SCAN": 2.69, "r²SCAN+rVV10": 2.66, "PBEsol": 2.68, "HSE06": 2.79, "DD-PBE0": 2.78}, "r²SCAN": {"lowest_site": {"film's_bonds_changed": {"broken": {"La–O": 11}, "made": {"Hf–O": 1, "La–O": 11}}, "neighbours_Å": "O 2.58, O 2.63, O 2.71, O 2.74, O 2.78, O 2.88, O 3.00, O 3.29", "guest's_Bader_charge_e": 1.6, "cell's_moment_μB": 0, "film's_strain_energy_eV": 3.61, "atoms_within_3.6_Å_of_the_guest_xyz": "O 2.48 0.34 0.61; O -2.53 -0.58 -0.37; O -0.17 2.70 0.04; O -2.01 1.27 1.36; O -0.68 -0.26 -2.68; O 1.64 1.40 -1.92; O -0.43 -2.82 -0.93; O 0.39 1.04 3.09; La 2.01 2.13 1.89; Hf -2.32 -2.57 -0.49; O -2.44 1.98 -1.59; Hf -2.67 0.14 -2.30"}, "highest_top": {"distance_from_the_lowest_site_Å": 5.5, "film's_bonds_changed_since_then": {"broken": {"Hf–O": 3, "La–O": 16}, "made": {"Hf–O": 3, "La–O": 17}}, "neighbours_Å": "O 2.41, O 2.44, O 2.79, O 2.89, O 2.98, O 3.16, O 3.21, La 3.30", "guest's_Bader_charge_e": 1.54, "cell's_moment_μB": 0, "film's_strain_energy_eV": 4.46, "atoms_within_3.6_Å_of_the_guest_xyz": "O -1.74 -0.26 1.65; O -1.69 -1.58 -0.77; O 2.37 1.38 0.51; O -0.23 2.50 1.44; O 1.77 -0.57 -2.32; Hf 3.02 0.12 -0.87; O 2.74 -1.51 0.37; O 1.14 -1.15 2.78; La 1.33 1.19 2.77; Hf -2.85 -1.94 0.85"}, "hops": [{"top_eV": 2.3, "neighbours_at_the_top_Å": "O 2.42, O 2.63, O 2.70, O 2.83, O 2.85, O 2.87, O 2.91, O 3.06, La 3.16, O 3.18", "next_site_eV": 1.46, "neighbours_there_Å": "O 2.43, O 2.55, O 2.63, O 2.77, O 2.80, O 2.84, O 2.95, La 3.12, O 3.21", "guest_moves_Å": 2.3, "film's_largest_move_Å": 3.2}, {"top_eV": 1.8, "neighbours_at_the_top_Å": "O 2.44, O 2.52, O 2.56, O 2.67, O 2.83, O 3.27, O 3.31, O 3.32", "next_site_eV": 0.9, "neighbours_there_Å": "O 2.44, O 2.52, O 2.54, O 2.62, O 2.79", "guest_moves_Å": 2.7, "film's_largest_move_Å": 1.8, "lesser_sites_passed": 3}, {"top_eV": 2.31, "neighbours_at_the_top_Å": "O 2.39, O 2.57, O 2.59, O 2.62, O 2.97, O 3.09", "next_site_eV": 1.46, "neighbours_there_Å": "O 2.48, O 2.73, O 2.93, O 3.00, O 3.01, O 3.06, O 3.09, O 3.28", "guest_moves_Å": 1.3, "film's_largest_move_Å": 3.4, "lesser_sites_passed": 5}, {"top_eV": 2.69, "neighbours_at_the_top_Å": "O 2.41, O 2.44, O 2.79, O 2.89, O 2.98, O 3.16, O 3.21, La 3.30", "next_site_eV": 1.15, "neighbours_there_Å": "O 2.53, O 2.56, O 2.62, O 2.65, O 2.78, La 3.30, O 3.41", "guest_moves_Å": 4.2, "film's_largest_move_Å": 1.8, "lesser_sites_passed": 1}, {"top_eV": 1.45, "neighbours_at_the_top_Å": "O 2.53, O 2.55, O 2.61, O 2.66, O 2.68, O 2.92, La 3.33", "next_site_eV": 0.17, "neighbours_there_Å": "O 2.54, O 2.58, O 2.66, O 2.67, O 2.68, O 2.80, La 3.27", "guest_moves_Å": 0.0, "film's_largest_move_Å": 2.6}, {"top_eV": 2.08, "neighbours_at_the_top_Å": "O 2.43, O 2.46, O 2.69, O 2.81, O 2.84, O 3.03, La 3.20", "next_site_eV": 1.66, "neighbours_there_Å": "O 2.44, O 2.51, O 2.53, O 2.80, O 2.83, O 2.91, O 3.04, O 3.16, La 3.21", "guest_moves_Å": 3.0, "film's_largest_move_Å": 1.7, "lesser_sites_passed": 1}], "film's_bonds_changed_at_the_end": {"broken": {"La–O": 9}, "made": {"La–O": 6}}, "lasting_change_in_the_film_eV": -1.69}}, "cell 2": {"search": "4 paths that a learned potential proposed, 459 pulls and 10 bands met 178 sites and 45 converged saddles, in 24,592 force calls, of which the last 9,271 gained little or nothing.", "barrier_eV": {"r²SCAN": 4.53, "r²SCAN+rVV10": 4.54, "PBEsol": 4.08, "HSE06": 4.48, "DD-PBE0": 4.49}, "r²SCAN": {"lowest_site": {"film's_bonds_changed": {"broken": {"Hf–O": 2, "La–O": 10}, "made": {"Hf–O": 4, "La–O": 8}}, "neighbours_Å": "O 2.53, O 2.53, O 2.69, O 2.72, O 3.03, O 3.14", "guest's_Bader_charge_e": 1.58, "cell's_moment_μB": 0, "highest_filled_level": {"over_the_film's_valence_edge_eV": -0.34, "share_on_the_guest": 0.0}, "film's_strain_energy_eV": 2.9, "atoms_within_3.6_Å_of_the_guest_xyz": "O 0.33 -0.48 2.46; O -1.22 -2.13 -0.63; O -1.08 2.45 -0.27; O 2.24 1.15 -1.02; O 0.55 -1.26 -2.70; O 2.66 -1.57 0.58; La -2.04 -1.19 -2.49; O 2.53 1.48 1.79; La 1.12 3.36 -0.26"}, "highest_top": {"distance_from_the_lowest_site_Å": 5.0, "film's_bonds_changed_since_then": {"broken": {"Hf–O": 6, "La–O": 7}, "made": {"Hf–O": 4, "La–O": 12}}, "neighbours_Å": "O 2.34, O 2.49, O 2.58, O 2.58, O 2.62, Hf 2.95, O 3.13, O 3.18, O 3.24", "guest's_Bader_charge_e": 1.47, "cell's_moment_μB": 0, "film's_strain_energy_eV": 4.61, "atoms_within_3.6_Å_of_the_guest_xyz": "O 0.52 -2.24 -0.41; O -0.38 1.95 1.50; O -0.81 -0.90 -2.27; O 1.36 0.81 -2.04; O -0.28 -1.22 2.30; Hf 1.31 -1.23 -2.34; Hf -2.06 2.22 0.29; O -2.58 0.63 1.67; Hf -0.68 0.60 3.02; O -0.75 2.92 -1.00; O -2.74 1.14 -1.30; La -0.68 1.65 -3.02"}, "hops": [{"top_eV": 1.51, "neighbours_at_the_top_Å": "O 2.49, O 2.55, O 2.58, O 2.69, O 3.35", "next_site_eV": 0.46, "neighbours_there_Å": "O 2.55, O 2.58, O 2.62, O 2.68, O 3.17, O 3.24", "guest_moves_Å": 0.2, "film's_largest_move_Å": 1.2, "lesser_sites_passed": 4}, {"top_eV": 3.55, "neighbours_at_the_top_Å": "O 2.31, O 2.37, O 2.49, O 2.65, O 2.65, La 3.13, O 3.25", "next_site_eV": 2.99, "neighbours_there_Å": "O 2.44, O 2.45, O 2.46, O 2.56, O 2.81, O 2.92, O 3.12, O 3.36, O 3.41", "guest_moves_Å": 5.0, "film's_largest_move_Å": 2.6, "lesser_sites_passed": 1}, {"top_eV": 4.53, "neighbours_at_the_top_Å": "O 2.34, O 2.49, O 2.58, O 2.58, O 2.62, Hf 2.95, O 3.13, O 3.18, O 3.24", "next_site_eV": 2.78, "neighbours_there_Å": "O 2.60, O 2.64, O 2.69, O 2.74, O 2.80, O 2.82, O 2.85, O 3.21, O 3.27", "guest_moves_Å": 4.3, "film's_largest_move_Å": 2.6, "lesser_sites_passed": 1}, {"top_eV": 4.14, "neighbours_at_the_top_Å": "O 2.44, O 2.45, O 2.70, O 2.71, O 2.89, O 2.98, O 3.18, O 3.21, O 3.34", "next_site_eV": 2.69, "neighbours_there_Å": "O 2.43, O 2.44, O 2.52, O 2.55, O 2.56, O 3.31, O 3.40", "guest_moves_Å": 4.2, "film's_largest_move_Å": 2.6, "lesser_sites_passed": 2}, {"top_eV": 4.3, "top_is": "the highest point of a pull or a band, as no saddle converged", "neighbours_at_the_top_Å": "O 2.34, O 2.50, O 2.68, O 2.81, O 2.89, La 3.01, O 3.26, La 3.28, O 3.34, O 3.41", "next_site_eV": 2.84, "neighbours_there_Å": "O 2.50, O 2.50, O 2.53, O 2.54, O 2.77, Hf 2.94", "guest_moves_Å": 1.3, "film's_largest_move_Å": 1.4}, {"top_eV": 4.21, "neighbours_at_the_top_Å": "O 2.36, O 2.39, O 2.61, O 2.67, O 2.69, La 3.07, O 3.32", "next_site_eV": 3.92, "neighbours_there_Å": "O 2.44, O 2.51, O 2.52, O 2.65, O 2.73, O 2.95, La 3.00, O 3.37", "guest_moves_Å": 5.4, "film's_largest_move_Å": 1.9, "lesser_sites_passed": 2}], "film's_bonds_changed_at_the_end": {"broken": {"Hf–O": 9, "La–O": 23}, "made": {"Hf–O": 7, "La–O": 25}}, "lasting_change_in_the_film_eV": 1.53}}}, "doubts": ["Some of these results are doubtful; see the notes after them."], "notes_on_the_results": {"doubts": ["In cell 2 the guest leaves the film damaged, so a lower way probably exists, which may be a collective one."]}, "run_times": ["further relaxations at one charge, in r²SCAN at the searches' cutoff, in our DFT code, 2 runs (111 atoms): 87 to 94 s each on one H100.", "a stretch of the search for hops, in r²SCAN at the searches' cutoff, in our DFT code, 5 runs (111 atoms): 454 to 1,538 s each on one H100.", "searches for saddles and their ends with a learned potential, and not DFT, 4 runs (111 atoms): 246 to 446 s each on one shared H100.", "saddles from proposed paths, in r²SCAN at the searches' cutoff, in our DFT code, 2 runs (111 atoms): 116 to 125 s each on one H100.", "single points in r²SCAN, with the search for lower states, in our DFT code, 8 runs (110 to 111 atoms): 296 to 978 s each on 8 vCPUs (AMD EPYC 9755).", "single points in r²SCAN, then r²SCAN+rVV10, then PBEsol, with the search for lower states, in our DFT code, 4 runs (111 atoms): 241 to 312 s each on 8 vCPUs (AMD EPYC 9755).", "single points in HSE06, then DD-PBE0, with the search for lower states, in our DFT code, 4 runs (111 atoms): 19 to 22 s each on one H100.", "relaxations of the film with the guest taken out, in r²SCAN at the searches' cutoff, in our DFT code, 2 runs (110 atoms): 845 to 871 s each on 4 vCPUs (AMD EPYC 9755)."]}